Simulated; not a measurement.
{"formula": "Cu3Ni3Te8", "space_group": "R-3m", "property": "electric field gradients and quadrupole couplings", "method": {"name": "r²SCAN", "program": "our DFT code", "known_error": "In our tests on 74 crystals, none a known magnet or with a U, 83 quadrupole couplings lay typically 10% from the measured ones, but small ones can be far off, and in four salts with nearly degenerate d orbitals Fe's Mössbauer splittings were mostly 1.6 to 3 times too large."}, "notes": ["The gradients are for atoms at rest. Vzz is the tensor's principal value of largest size. A coupling is the size of eQVzz/h, for the isotope's tabulated quadrupole moment Q (Stone, IAEA, INDC(NDS)-0833, 2021). A site's number counts its element's sites in the structure's order.", "Spin–orbit coupling is left out, which can move the gradients at and beside Te. In our tests it moved some heavy elements' by next to nothing, and Bi's in Bi₂Se₃ by over half.", "The gradient at Ni is less sure than the known error says. In our repeats of gradients over 0.3 × 10²¹ V/m² that passed our other checks, our DFT code's and VASP's sizes differed by over a quarter at 17 of 48 sites of Ni and 12 of 44 of Ir, against 4% of all others.", "The gradients are those of the magnetic state, whose order, uneven filling of the orbitals or slight distortion can give a site a gradient or an asymmetry that the structure's symmetry forbids. Where it makes a site's atoms differ, the largest is given. An NQR line leaves out the hyperfine field of that order, which would split it."], "caution": "Some of these results are doubtful; see the notes after them.", "structure": {"cell": {"a": 7.681, "c": 18.863}, "sites": [["Cu", "3a", 0, 0, 0], ["Cu", "6c", 0, 0, 0.3758], ["Ni", "9d", 0.5, 0, 0.5], ["Te", "6c", 0, 0, 0.2398], ["Te", "18h", 0.1549, 0.8451, 0.0893]], "relaxed_in": "r²SCAN", "starting_structure": "a calculated one from the Alexandria database"}, "values": {"sites": {"Cu1": {"Vzz_1e21_V_per_m2": -0.45, "asymmetry": 0.0, "Vzz_axis": "along c", "isotope": "63Cu", "quadrupole_coupling_size_MHz": 2.39, "highest_NQR_line_MHz": 1.19}, "Cu2": {"Vzz_1e21_V_per_m2": -0.54, "asymmetry": 0.0, "Vzz_axis": "along c (towards a neighbouring Te)", "isotope": "63Cu", "quadrupole_coupling_size_MHz": 2.86, "highest_NQR_line_MHz": 1.43}, "Ni": {"Vzz_1e21_V_per_m2": -2.06, "asymmetry": 0.27, "isotope": "61Ni", "quadrupole_coupling_size_MHz": 8.05, "highest_NQR_line_MHz": 4.07}, "Te1": {"Vzz_1e21_V_per_m2": null}, "Te2": {"Vzz_1e21_V_per_m2": -3.98, "asymmetry": 0.32}}}, "ground_state": {"method": "r²SCAN", "program": "our DFT code", "energy_above_hull_meV_per_atom": 41, "magnetic_order": "ferromagnetic", "kind_of_order_is_decided_in_this_method": false}, "notes_on_the_results": {"notes": ["In 10²¹ V/m², Vzz comes out as −0.61 (asymmetry 0.00) at Te1. That isn't given as a value, since it changes much with the k-points.", "At Cu1, a coarser mesh of k-points changes the gradient by 17%.", "At Cu2, a coarser mesh of k-points changes the gradient by 14%.", "By Löwdin's projections, Cu1's d orbitals hold 9.66 electrons, and dxy + dx²−y² − (dxz + dyz)/2 − dz² is 0.00, with z along the axis of Vzz; Cu2's d orbitals hold 9.75 electrons, and dxy + dx²−y² − (dxz + dyz)/2 − dz² is −0.01, with z along the axis of Vzz. These counts move charge from anions to cations, so they compare only between sites with like neighbours, and to about 0.03 electron. A positive imbalance makes Vzz more positive, but uneven p orbitals, which aren't counted, often outweigh it.", "At Ni and Te2, a coarser mesh of k-points may change the gradient by up to a quarter, or by 0.04 × 10²¹ V/m² where it is small.", "The remaining notes are on the crystal's structure and ground state.", "The magnetic order is undecided, since the lowest states are too close to rank with confidence. DFT often gives a metal weak moments that the real one lacks, so this one's may not be real."]}, "run_times": {"this_property": ["Our DFT code, r²SCAN single point with electric field gradients, with its SCF unconverged, 2 runs (14 atoms, 9×9×9 k-mesh, spin-polarised): 11 to 14 min each on 16 vCPUs.", "Our DFT code, r²SCAN single point with electric field gradients (14 atoms, 9×9×9 k-mesh, spin-polarised): 10 min on 32 vCPUs (Intel Xeon).", "Our DFT code, r²SCAN single point with electric field gradients (14 atoms, 7×7×7 k-mesh, spin-polarised): 1.9 min on 16 vCPUs (Intel Xeon).", "Our DFT code, r²SCAN single point (14 atoms, 7×7×7 k-mesh, spin-polarised): 1.9 min on 16 vCPUs (Intel Xeon).", "Together these used 13 vCPU-hours."]}}